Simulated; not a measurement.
{"formula": "Sr2RhAu3Ga4", "space_group": "P-4m2", "property": "electric field gradients and quadrupole couplings", "method": {"name": "r²SCAN", "program": "dft", "known_error": "These runs use's own PAW data, which differ from the ground state's."}, "notes": ["The gradients are for atoms at rest. Vzz is the tensor's principal value of largest size. A coupling is the size of eQVzz/h, for the isotope's tabulated quadrupole moment Q (Stone, IAEA, INDC(NDS)-0833, 2021). A site's number counts its element's sites in the structure's order.", "Spin–orbit coupling is left out, which can move the gradients at and beside Au. In our tests it moved some heavy elements' by next to nothing, and Bi's in Bi₂Se₃ by over half."], "caution": "Some of these results are doubtful; see the notes after them.", "values": {"sites": {"Sr": {"Vzz_1e21_V_per_m2": 1.04, "asymmetry": 0.09, "isotope": "87Sr", "quadrupole_coupling_size_MHz": 7.69, "highest_NQR_line_MHz": 1.28}, "Rh": {"Vzz_1e21_V_per_m2": null}, "Au1": {"Vzz_1e21_V_per_m2": 14.5, "asymmetry": 0.0, "Vzz_axis": "along c", "isotope": "197Au", "quadrupole_coupling_size_MHz": 192, "highest_NQR_line_MHz": 96.2}, "Au2": {"Vzz_1e21_V_per_m2": -5.52, "asymmetry": 0.18, "Vzz_axis": "along c (towards a neighbouring Ga)", "isotope": "197Au", "quadrupole_coupling_size_MHz": 73.0, "highest_NQR_line_MHz": 36.7}, "Ga1": {"Vzz_1e21_V_per_m2": -4.24, "asymmetry": 0.0, "isotope": "69Ga", "quadrupole_coupling_size_MHz": 17.5, "highest_NQR_line_MHz": 8.77}, "Ga2": {"Vzz_1e21_V_per_m2": -4.36, "asymmetry": 0.0, "isotope": "69Ga", "quadrupole_coupling_size_MHz": 18.0, "highest_NQR_line_MHz": 9.02}, "Ga3": {"Vzz_1e21_V_per_m2": 2.4, "asymmetry": 0.54, "isotope": "69Ga", "quadrupole_coupling_size_MHz": 9.91, "highest_NQR_line_MHz": 5.19}}}, "structure": {"cell": {"a": 4.365, "c": 10.827}, "sites": [["Sr", "2g", 0, 0.5, 0.2474], ["Rh", "1a", 0, 0, 0], ["Au", "1b", 0.5, 0.5, 0], ["Au", "2g", 0, 0.5, 0.637], ["Ga", "1c", 0.5, 0.5, 0.5], ["Ga", "1d", 0, 0, 0.5], ["Ga", "2g", 0, 0.5, 0.8789]], "relaxed_in": "r²SCAN", "starting_structure": "a calculated one from the Alexandria database"}, "ground_state": {"method": "r²SCAN", "program": "dft", "energy_above_hull_meV_per_atom": 32, "magnetic_order": "none"}, "notes_on_the_results": {"notes": ["In 10²¹ V/m², Vzz comes out as +0.41 (asymmetry 0.00) at Rh. That isn't given as a value, since it changes much with the k-points.", "At Au2, a coarser mesh of k-points changes the gradient by 9%.", "By Löwdin's projections in the DFT code, Au1's d orbitals hold 9.55 electrons, and dxy + dx²−y² − (dxz + dyz)/2 − dz² is −0.03, with z along the axis of Vzz; Au2's d orbitals hold 9.56 electrons, and dxy + dx²−y² − (dxz + dyz)/2 − dz² is −0.01, with z along the axis of Vzz. These counts move charge from anions to cations, so they compare only between sites with like neighbours, and to about 0.03 electron. A positive imbalance makes Vzz more positive, but uneven p orbitals, which aren't counted, often outweigh it.", "The gradient at Au1 and Au2 is less sure than the known error says. Those of linear gold(I) were 11 to 38% too small, and those of square-planar gold(III) up to 1.9 mm/s off, most of all where the measured one is near zero.", "At Sr, Ga1, Ga2 and Ga3, a coarser mesh of k-points may change the gradient by up to a quarter, or by 0.04 × 10²¹ V/m² where it is small."]}, "run_times": {"this_property": ["r²SCAN single point with electric field gradients (10 atoms, 1,960 k-points): 3.6 min on 4 vCPUs (Intel Xeon).", "r²SCAN single point with electric field gradients on a coarser k-mesh as a check (10 atoms, 968 k-points): 95 s on 4 vCPUs (Intel Xeon).", "r²SCAN single point (10 atoms, 432 k-points): 42 s on 4 vCPUs (AMD EPYC).", "Together these used 23 vCPU-minutes."]}}